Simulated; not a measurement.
{"formula": "Sc5MgCo4", "space_group": "P4/mmm", "property": "magnetic moments under pressure", "method": {"name": "r²SCAN, from cells of slightly less and more volume with the shape and atoms relaxed, at 0 K", "program": "dft", "known_error": "In our tests of r²SCAN on three strongly magnetic metals, the net moment's fall with pressure was within 12% of the measured one in two of them, but three times too small in YFe₂, and in 29 crystals whose d ln m/d ln V was 1 or more, another meta-GGA found no magnetic order in half, and typically differed by a factor of two in the rest."}, "notes": ["The remaining notes are on the crystal's structure and ground state.", "r²SCAN puts the magnetic metals Cr, Fe and Co too low in energy beside many of their compounds, so one that has been made can seem unstable, most of all where that element is among its competing phases.", "r²SCAN can give a metal moments that are too large, or that the real one lacks, and can choose the wrong order."], "values": {"log_moment_slope_with_log_volume": 1.6, "hydrostatic_bulk_modulus_GPa": 77.9}, "structure": {"cell": {"a": 3.155, "c": 17.307}, "sites": [["Sc", "1a", 0, 0, 0], ["Sc", "2g", 0, 0, 0.1806], ["Sc", "2g", 0, 0, 0.3601], ["Mg", "1d", 0.5, 0.5, 0.5], ["Co", "2h", 0.5, 0.5, 0.0912], ["Co", "2h", 0.5, 0.5, 0.2761]], "relaxed_in": "r²SCAN", "starting_structure": "a calculated one, made by putting other elements into a structure from the Materials Project or the Crystallography Open Database and relaxing it with the learned potential PET-OMat"}, "ground_state": {"method": "r²SCAN", "program": "dft", "energy_above_hull_meV_per_atom": 3, "magnetic_order": "ferromagnetic"}, "notes_on_the_results": {"notes": ["With 2% less and more volume (steps of 0.02 in ln V), and the shape and atoms relaxed, in the same magnetic order, the pressure changes by +1.63 and −1.49 GPa, which is a bulk modulus of 77.9 GPa. Each 1% of volume changes a by 0.29% and c by 0.42%.", "The integral of the spin density's size, which is 0.89 μB per atom, changes by −3.21% when squeezed and by +3.18% when stretched, so d ln m/d ln V is 1.60. The net moment changes by +0.026 and −0.028 μB per formula unit."]}, "run_times": {"this_property": ["r²SCAN relaxation in a fixed cell, 5 runs (10 atoms, 484 k-points, spin-polarised): from 14 s (1 step) to 27 s (3 steps) on 16 vCPUs (AMD EPYC), summing to 1.8 min."]}}